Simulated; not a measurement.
{"formula": "CaIrAsO6", "space_group": "P-31c", "property": "band gap and magnetic moments under pressure", "method": {"name": "r²SCAN, from cells of slightly less and more volume with the shape and atoms relaxed, at 0 K", "program": "dft", "known_error": "In our tests of r²SCAN on nine mostly stiff crystals without moments, the gap's dE/d ln V was on average 1.0 eV from the measured one and its dE/dP 7 meV per GPa, though a soft crystal's error per GPa can be many times that, and those tests say nothing of a magnet's slopes."}, "notes": ["The remaining notes are on the crystal's structure and ground state.", "With spin–orbit coupling a gap in r²SCAN is usually too narrow, so it needn't be nearer the real one than the gap without.", "The magnetic orders were compared without spin–orbit coupling, which is strong on Ir, and can change which is lowest.", "r²SCAN can choose the wrong magnetic order, or give one to a crystal that really has none."], "caution": "Some of these results are doubtful; see the notes after them.", "structure": {"cell": {"a": 5.041, "c": 10.016}, "sites": [["Ca", "2b", 0, 0, 0], ["Ir", "2c", "1/3", "2/3", 0.25], ["As", "2d", "2/3", "1/3", 0.25], ["O", "12i", 0.017, 0.3803, 0.6464]], "relaxed_in": "r²SCAN", "starting_structure": "a calculated one from the Alexandria database"}, "values": {"gap_slope_with_pressure_meV_per_GPa": -5.6, "gap_slope_with_log_volume_eV": 0.61, "least_direct_gap_slope_with_log_volume_eV": 0.41, "log_moment_slope_with_log_volume": 0.1, "hydrostatic_bulk_modulus_GPa": 108}, "ground_state": {"method": "r²SCAN", "program": "dft", "energy_above_hull_meV_per_atom": 50, "band_gap_eV": 0.17, "band_gap_with_spin_orbit_eV": 0.0, "magnetic_order": "antiferromagnetic", "kind_of_order_is_decided_in_this_method": false}, "notes_on_the_results": {"notes": ["With 1% less and more volume (steps of 0.01 in ln V), and the shape and atoms relaxed, in the same magnetic order, the pressure changes by +1.10 and −1.05 GPa, which is a bulk modulus of 108 GPa. Each 1% of volume changes a by 0.15% and c by 0.70%.", "The r²SCAN gap changes by −6 meV when squeezed and by +6 meV when stretched, so dE/d ln V is 0.61 eV and dE/dP is −5.6 meV per GPa.", "The least direct gap changes by −4 meV when squeezed and by +4 meV when stretched, so its dE/d ln V is 0.41 eV and its dE/dP is −3.8 meV per GPa.", "The integral of the spin density's size, which is 0.23 μB per atom, changes by −0.10% when squeezed and by +0.10% when stretched, so d ln m/d ln V is 0.10.", "A slope of under 1 eV in the volume is within the method's error, so even its sign is unsure.", "Spin–orbit coupling closes the gap in r²SCAN, so these values, which leave it out, may be far off.", "The remaining notes are on the crystal's structure and ground state.", "The magnetic order is undecided, since the lowest states are too close to rank with confidence.", "Without a U, the gap in r²SCAN of a compound with moments on an open d shell can be several times too narrow.", "By the formula's charges, its Ir has four 5d electrons, and in an octahedron spin–orbit coupling usually leaves such an ion with no moment (J = 0). So the real crystal may well have no moments on Ir, and no order of them. In our tests K₂OsBr₆ and Ba₂YIrO₆ kept their moments even with the coupling, though both are really non-magnetic (Warzanowski et al., doi:10.1103/PhysRevB.108.125120, 2023; and Hammerath et al., arXiv:1707.06027, 2017)."]}, "run_times": {"this_property": ["r²SCAN relaxation in a fixed cell, 5 runs (18 atoms, 256 k-points, spin-polarised): from 20 s (1 step) to 31 s (4 steps) on 16 vCPUs (AMD EPYC), summing to 2.1 min.", "r²SCAN single point with band energies, 3 runs (18 atoms, 256 k-points, bands at 77 k-points, spin-polarised): 28 to 32 s each on 16 vCPUs (AMD EPYC), summing to 89 s.", "Together these used 57 vCPU-minutes."]}}